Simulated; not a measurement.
{"formula": "RhPd2Pt2", "space_group": "C2/m", "property": "magnetic ground state among collinear orders", "method": {"name": "r²SCAN", "program": "dft", "known_error": "On metals with no moment on V to Ni or in an f shell in our tests, it told rightly whether a magnet has a net moment or is an antiferromagnet in 4 of 7, gave moments to 7 of 18 that have no magnetic order, and made weak magnets' moments several times too large. Its competing phases and elements may have used any of our builds. Put on one zero, their energies agreed within 0.13 meV per atom in nine of ten, but about one magnetic run in fifty ended in another state."}, "notes": ["The moments are spins alone, and a site's is that within a sphere whose radius is about 0.4 of its atom's shortest bond.", "The values with spin–orbit coupling rest on a further run, with no atom moved and the spins started along c. All the others leave it out.", "The magnetic orders were compared without spin–orbit coupling, which is strong on Rh, and can change which is lowest.", "r²SCAN can give a metal moments that are too large, or that the real one lacks, and can choose the wrong order."], "caution": "Some of these results are doubtful; see the notes after them.", "values": {"magnetic_order": "ferromagnetic", "kind_of_order_is_decided_in_this_method": true, "net_moment_μB_per_formula_unit": 2.67, "magnetisation_T": 0.42, "site_moments_μB": {"Rh": 1.15, "Pd": 0.37, "Pt": 0.44}, "spin_polarisation_at_fermi_level_percent": -3, "with_spin_orbit": {"sizes_of_spin_moments_μB": {"Rh": 1.04, "Pd": 0.32, "Pt": 0.36}, "net_spin_moment_μB_per_formula_unit": 2.31}, "without_it_on_the_same_k_points": {"sizes_of_spin_moments_μB": {"Rh": 1.14, "Pd": 0.36, "Pt": 0.43}, "net_spin_moment_μB_per_formula_unit": 2.63}, "list_of_orders": [{"order": "parallel spins", "energy_meV_per_magnetic_atom": 0}, {"order": "spins opposed in half of the Rh–Rh pairs at 4.79 Å (0.4 μB on Rh and 0.1 μB on Pt)", "energy_meV_per_magnetic_atom": 58}, {"order": "spins opposed in half of the Rh–Rh pairs at 4.79 Å (0.5 μB on Rh and no moment on Pt)", "energy_meV_per_magnetic_atom": 59}, {"order": "no moments", "energy_meV_per_magnetic_atom": 61}]}, "structure": {"cell": {"a": 8.748, "b": 3.9, "c": 6.182, "beta": 135.04}, "sites": [["Rh", "2a", 0, 0, 0], ["Pd", "4i", 0.3988, 0, 0.5989], ["Pt", "4i", 0.2021, 0, 0.8038]], "relaxed_in": "r²SCAN", "starting_structure": "a calculated one from the Alexandria database"}, "ground_state": {"method": "r²SCAN", "program": "dft", "energy_above_hull_meV_per_atom": 28}, "notes_on_the_results": {"notes": ["By their coarse meshes of k-points, the list's energies can be several meV off.", "The polarisation is averaged over about 0.1 eV, and is negative since it favours the minority spin.", "This is the lowest state found from 15 collinear starts. The list's distances and energies, per Rh, are from rougher runs with fewer k-points, on the structure relaxed from parallel spins. With the two compared states relaxed and with the full k-points, the best other state lies 63 meV per Rh higher."]}}